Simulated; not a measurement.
{"formula": "Li3Pm2DyTe6", "space_group": "C2/m", "property": "effective masses", "method": {"name": "r²SCAN+rVV10 without spin–orbit coupling or phonons, as the bare bands' conductivity masses, averaged over each edge's carriers at 300 K", "program": "Our DFT code and BoltzTraP2 26.3.1", "known_error": "We have no test with 4f electrons in the core, and in our tests against HSE06 with spin–orbit coupling, r²SCAN's mean masses were 8% off for the electrons of 12 semiconductors and 13% off for the holes of nine, which were mostly too light."}, "notes": ["A carrier's mass is the harmonic mean over directions.", "The distance to the next band is the least at one k-point, among the states within 0.1 eV of the edge.", "Spin–orbit coupling on its heavy atoms can change the masses markedly.", "Real 4f levels, which are left out, can lie within the gap, and then take the place of a band edge.", "Coordinates of k are in the reciprocal axes of the conventional cell.", "The remaining notes are on the crystal's structure and ground state.", "Pm and Dy are calculated as trivalent, with their 4f electrons held in the core, so those moments and levels are left out. Their PAW files are pslibrary's, regenerated with an added f projector that was set by agreement with VASP.", "Without spin–orbit coupling, a narrow gap in r²SCAN+rVV10 of a compound of Sb, Te, Hg or Tl can be too wide as well as too narrow.", "With spin–orbit coupling a gap in r²SCAN+rVV10 is usually too narrow, so it needn't be nearer the real one than the gap without.", "The ground state's values with spin–orbit coupling are our DFT code's without it, plus the changes that VASP finds in r²SCAN, since our DFT code can't add it with our PAW files that hold 4f electrons in the core."], "caution": "The crystal's structure or ground state is in some doubt; see the notes after the results.", "structure": {"cell": {"a": 7.588, "b": 13.138, "c": 7.476, "beta": 109.74}, "sites": [["Li", "2a", 0, 0, 0], ["Li", "4g", 0, 0.3328, 0], ["Pm", "4h", 0, 0.1666, 0.5], ["Dy", "2d", 0, 0.5, 0.5], ["Te", "4i", 0.259, 0, 0.758], ["Te", "8j", 0.2502, 0.1635, 0.2411]], "relaxed_in": "r²SCAN+rVV10", "starting_structure": "a calculated one from the Alexandria database"}, "values": {"electron_mass_mₑ": 0.39, "electron_masses_by_direction_mₑ": {"along b": 0.36, "along a": 0.36, "normal to the ab plane": 0.45}, "electron_density_of_states_mass_mₑ": 1.0, "effective_density_of_conduction_states_at_300_K_per_cm3": 2.6e+19, "conduction_bottom_at": "zone-boundary point k = (0, 1, 0)", "distance_to_the_next_conduction_band_eV": 0.49, "hole_mass_mₑ": 0.54, "hole_masses_by_direction_mₑ": {"normal to the ab plane": 0.24, "along b": 1.4, "along a": 1.4}, "hole_density_of_states_mass_mₑ": 1.1, "effective_density_of_valence_states_at_300_K_per_cm3": 3e+19, "valence_top_at": "Γ", "distance_to_the_next_valence_band_eV": 0.03}, "ground_state": {"method": "r²SCAN+rVV10", "program": "our DFT code", "energy_above_hull_meV_per_atom": 0, "magnetic_order_without_4f_moments": "none"}, "notes_on_the_results": {"notes": ["The remaining notes are on the crystal's structure and ground state.", "The ground state's band edges weren't searched for again with spin–orbit coupling, so its gap with that may be too wide."]}, "run_times": {"this_property": ["Our DFT code, r²SCAN+rVV10 single point with band energies, 6 runs (12 atoms, 3×3×3 k-mesh): from 13 s (bands at 92 k-points) to 33 s (bands at 320 k-points) on 16 vCPUs (Intel Xeon), summing to 2.0 min.", "BoltzTraP2, band interpolation and Boltzmann transport (12 atoms, 5 bands, 661 irreducible k-points): 31 s on 4 vCPUs (Intel Xeon).", "Together these used 35 vCPU-minutes."]}}